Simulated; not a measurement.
{"formula": "La2WO6", "space_group": "Pmn2_1", "property": "surface energy and band edges", "of": {"face": "(1 0 0)", "termination": "2 O, with O at 0.22 Å, La at 1.03 Å and W at 1.24 Å beneath it as cut"}, "method": {"name": "r²SCAN on a slab", "program": "dft"}, "notes": ["The cut parts a slightly buckled plane of atoms, and a face that ends in the whole plane can have very different values.", "The cut breaks 20.3 La–O (2.37 to 2.69 Å) bonds per nm², for the two new faces together.", "The slab is bare and stoichiometric. A learned potential (PET-OMat) chose its cut and starting positions, from which r²SCAN relaxed it, with its middle held.", "The values leave out spin–orbit coupling.", "The remaining notes are on the crystal's structure and ground state.", "A real form can lie above another if it is made at high pressure or temperature. DFT can also misrank two forms, as r²SCAN puts rutile above anatase, and hcp Co above bcc.", "In a wide-gap oxide of Ti, V, Nb, Ta, Mo or W, the gap in r²SCAN is typically 0 to 15% below the measured edge of absorption, by our tests."], "caution": "Some of these results are doubtful; see the notes after them.", "structure": {"cell": {"a": 16.578, "b": 8.89, "c": 5.529}, "sites": [["La", "2a", 0, 0.0371, 0], ["La", "2a", 0, 0.7106, 0.4158], ["La", "4b", 0.1598, 0.0059, 0.5065], ["La", "4b", 0.1811, 0.3411, 0.0371], ["W", "2a", 0, 0.2492, 0.5205], ["W", "4b", 0.1682, 0.7299, 0.989], ["O", "2a", 0, 0.0077, 0.5414], ["O", "2a", 0, 0.4482, 0.5373], ["O", "4b", 0.0794, 0.2117, 0.2743], ["O", "4b", 0.0837, 0.2139, 0.7565], ["O", "4b", 0.0957, 0.874, 0.17], ["O", "4b", 0.0996, 0.7709, 0.7283], ["O", "4b", 0.1108, 0.5828, 0.1494], ["O", "4b", 0.2296, 0.572, 0.8593], ["O", "4b", 0.2416, 0.798, 0.231], ["O", "4b", 0.2449, 0.8608, 0.7701]], "relaxed_in": "r²SCAN", "starting_structure": "a measured one from the Crystallography Open Database", "slab": {"atoms": 54, "thickness_A": 16.6, "surface_cell": {"a": 5.53, "b": 8.89, "gamma": 90.0}}}, "values": {"surface_energy_J_per_m2": null, "ionisation_energy_eV": null, "electron_affinity_eV": null}, "ground_state": {"method": "r²SCAN", "program": "dft", "energy_above_hull_meV_per_atom": 7, "magnetic_order": "none"}, "notes_on_the_results": {"notes": ["More than 3.5 Å below the face, neighbouring atoms move 0.5 Å against each other as the slab relaxes, so it may no longer be a piece of this crystal. So its figures are unreliable, and none is given as a value.", "The remaining notes are on the crystal's structure and ground state.", "The crystal lies 7 meV per atom above another structure of this formula, one from the Materials Project in space group P2_12_12_1."], "on_the_method": {"known_error": "None applies, since it gives no value."}}, "run_times": {"this_property": ["The learned potential PET-OMat, first guess at the structure, which DFT may not use (54 atoms): 29 s on 4 vCPUs (Intel Xeon).", "The learned potential PET-OMat, screening and relaxations of candidate slabs, 4 runs: from 3.8 min (at most 128 atoms, 1 face) to 21 min (at most 200 atoms, 7 faces) on 16 vCPUs (AMD EPYC), summing to 38 min.", "r²SCAN relaxation in a fixed cell, 7 runs (cell with vacuum): from 43 s (54 atoms, 6 k-points, 8 steps) to 2.8 min (162 atoms, 3 k-points, 8 steps) on 16 vCPUs (AMD EPYC), summing to 11 min.", "r²SCAN single point, 14 runs: from 21 s (54 atoms, 6 k-points, cell with vacuum) to 4.2 min (162 atoms, 8 k-points, cell with vacuum) on 16 vCPUs, summing to 19 min.", "r²SCAN single point with band energies, 4 runs: from 19 s (54 atoms, 18 k-points, bands at 1 k-point) to 6.8 min (162 atoms, 8 k-points, bands at 18 k-points, cell with vacuum) on 16 vCPUs (AMD EPYC), summing to 18 min.", "r²SCAN single point with band energies (54 atoms, 8 k-points, bands at 1 k-point): 23 s on 4 vCPUs (AMD EPYC).", "HSE06 single point with band energies (54 atoms, 8 k-points, bands at 2 k-points): 55 s on 32 vCPUs (AMD EPYC).", "HSE06 single point, 2 runs (108 atoms, 3 k-points, cell with vacuum): 51 min to 2.8 h each on 32 vCPUs.", "HSE06 single point (54 atoms, 6 k-points, cell with vacuum): 23 min on 16 vCPUs (AMD EPYC).", "Together these used 147 vCPU-hours.", "These runs were for 4 cuts of its faces together."]}}